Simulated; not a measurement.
{"formula": "Sr3Zr2Nb2O12", "space_group": "R-3m", "property": "elastic stiffness", "method": {"name": "r²SCAN, from the stresses under strains of about 1% with the atoms relaxed, at 0 K", "program": "dft", "known_error": "In our tests of r²SCAN on semiconductors and insulators without moments, the bulk modulus was typically 6% from the measured one (167 crystals), and the shear modulus 4%, mostly too high (57)."}, "notes": ["The constants are the independent ones, in Voigt's notation, with x along a and y in the plane of a and b.", "The first three moduli are a polycrystal's, as Hill's means of Reuss's and Voigt's bounds, and they give the sound speeds and the Debye temperature. The hydrostatic bulk modulus is a single crystal's, in the limit of zero pressure. The minimum conductivity is Cahill's estimate of what vibrations alone would carry in the same solid fully disordered, at high temperature, and isn't the crystal's.", "An elastically stable crystal can still have unstable vibrations.", "The remaining notes are on the crystal's structure and ground state.", "The gap in r²SCAN is typically 20 to 30% too narrow, by our tests."], "values": {"bulk_modulus_GPa": 180, "shear_modulus_GPa": 97.9, "young_modulus_GPa": 249, "poisson_ratio": 0.27, "elastically_stable": true, "elastic_constants_GPa": {"C11": 302, "C12": 113, "C13": 128, "C33": 280, "C44": 124, "C14": 31.9}, "density_g_per_cm3": 5.13, "hydrostatic_bulk_modulus_GPa": 180, "bulk_modulus_bounds_GPa": [180, 180], "shear_modulus_bounds_GPa": [93.0, 103], "universal_anisotropy_index": 0.53, "bulk_over_shear_modulus": 1.84, "young_moduli_along_x_y_z_GPa": [219, 219, 202], "linear_compressibilities_along_x_y_z_per_TPa": [1.82, 1.82, 1.91], "longitudinal_sound_speed_km_per_s": 7.78, "transverse_sound_speed_km_per_s": 4.37, "mean_sound_speed_km_per_s": 4.86, "debye_temperature_K": 600, "minimum_lattice_thermal_conductivity_W_per_m_K": 1.6}, "structure": {"cell": {"a": 5.764, "c": 27.771}, "sites": [["Sr", "3a", 0, 0, 0], ["Sr", "6c", 0, 0, 0.2494], ["Zr", "6c", 0, 0, 0.3779], ["Nb", "6c", 0, 0, 0.1269], ["O", "9d", 0.5, 0, 0.5], ["O", "9e", 0.5, 0, 0], ["O", "18h", 0.1554, 0.8446, 0.0829]], "relaxed_in": "r²SCAN", "starting_structure": "a calculated one from the Materials Project"}, "ground_state": {"method": "r²SCAN", "program": "dft", "energy_above_hull_meV_per_atom": 65, "magnetic_order": "none"}, "run_times": {"this_property": ["r²SCAN relaxation in a fixed cell for the elastic constants, 5 runs (19 atoms, 108 k-points): from 8 s (3 steps) to 27 s (7 steps) on 16 vCPUs (AMD EPYC), summing to 98 s."]}}